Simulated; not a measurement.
{"formula": "TbB4", "space_group": "P4/mbm", "property": "relaxed structure and ground state", "method": {"name": "PBE0", "program": "our DFT code", "in_general": "The crystal is relaxed with density functional theory in our DFT code, a plane-wave PAW code, using PBE0, a hybrid functional with a quarter of exact exchange, with spin. DFT starts from a learned potential's guess (PET-MAD or PET-OMat) where that lies near the starting structure, and from the starting structure too where the guess goes far. A few collinear magnetic orders are tried wherever a moment survives, and the relaxation keeps the starting symmetry unless such an order lowers it. All this is at 0 K, for perfectly ordered crystals, without zero-point energy, spin–orbit coupling, a Hubbard U or long-range dispersion forces. Here r²SCAN relaxes each crystal first and searches its magnetic orders. PBE0 then relaxes it again on a coarser k-mesh, and its energy is corrected to the usual mesh by the change that r²SCAN shows between the two. In HSE06, where we tested it, that leaves an error of about 2 meV per atom in an insulator, and up to 20 in a metal. Where both functionals give a crystal no moments and a gap of over 0.15 eV, and r²SCAN shows that the coarser mesh displaces its structure, that is corrected in the same way.", "caveats": ["Holding 4f in the core can leave false steps in formation energy against La and Lu, which keep it in the valence. We haven't measured them in PBE0. A frozen 4f shell overstates the lanthanides' contraction. In our r²SCAN tests against measured cells, insulators' volumes were typically 2% too large with Pr or Nd and 1 to 2% too small with Dy to Tm, against 0.5% too large with Y, La or Lu.", "Our PAW files hold the 4f electrons of Tb in the core, as those of a trivalent ion, so its 4f moments and levels are left out unless a method treats that shell by name."]}, "notes": ["Tb is calculated as trivalent, with its 4f electrons held in the core, so their moment and levels are left out. Its PAW file is pslibrary's, regenerated by Quantum ESPRESSO 7.5's atomic code with an added f projector that was set by agreement with VASP.", "Holding 4f in the core can leave false steps in formation energy against La and Lu, which keep it in the valence. We haven't measured them in PBE0. A frozen 4f shell overstates the lanthanides' contraction. In our r²SCAN tests against measured cells, insulators' volumes were typically 2% too large with Pr or Nd and 1 to 2% too small with Dy to Tm, against 0.5% too large with Y, La or Lu.", "PBE0 began from r²SCAN's result, and ran on a coarser k-mesh. Its energy is corrected to the usual mesh by the change that r²SCAN shows between the two, which in a metal leaves it uncertain by 5 to 20 meV per atom."], "structure": {"cell": {"a": 7.089, "c": 4.018}, "sites": [["Tb", "4g", 0.182, 0.682, 0], ["B", "4e", 0, 0, 0.2044], ["B", "4h", 0.4132, 0.9132, 0.5], ["B", "8j", 0.0387, 0.1753, 0.5]], "relaxed_in": "PBE0", "starting_structure": "a measured one from the Crystallography Open Database", "before_relaxation": {"space_group": "P4/mbm", "cell": {"a": 7.12, "c": 4.031}, "sites": [["Tb", "4g", 0.183, 0.683, 0], ["B", "4e", 0, 0, 0.207], ["B", "4h", 0.418, 0.918, 0.5], ["B", "8j", 0.044, 0.176, 0.5]]}}, "values": {"volume_Å3_per_atom": 10.1, "density_g_per_cm3": 6.65, "band_gap_eV": 0.0, "magnetic_order_without_4f_moments": "none"}, "measured": ["Measured at an unlisted temperature: a = 7.120 Å and c = 4.031 Å (Elf et al., Solid State Communications, 1981; COD 1511519). The relaxed volume is 1.2% smaller. In the measured cell, the relaxed fractional coordinates put every atom within 0.05 Å of its measured place."], "notes_on_the_results": {"notes": ["Relaxed TbB₄: space group P4/mbm, 20 atoms in the primitive cell, 10.10 Å³ per atom, 6.65 g/cm³", "Neighbours: Tb has 18 B at 2.72 to 3.07 Å and 5 Tb (1 at 3.65 and 4 at 3.67 Å). B1 has 5 B (1 at 1.64 and 4 at 1.74 Å) and 4 Tb at 2.72 Å. B2 has 3 B (2 at 1.72 and 1 at 1.74 Å) and 6 Tb (4 at 2.85 and 2 at 3.07 Å). B3 has 5 B (1 at 1.72, 2 at 1.74 and 2 at 1.80 Å) and 4 Tb (2 at 2.74 and 2 at 2.82 Å).", "Formation energy: −0.655 eV per atom, from hcp Tb (space group P6_3/mmc) and α-rhombohedral B (space group R-3m).", "Magnetism: no moments. Tb's 4f moment is left out, since its 4f electrons are held in the core.", "r²SCAN had relaxed the crystal to 10.17 Å³ per atom.", "Band gap (PBE0): none, so it is a metal."]}, "run_times": {"this_calculation": ["Our DFT code, r²SCAN single point, 4 runs (20 atoms): from 7 s (48 k-points, spin-polarised) to 38 s (160 k-points, spin-polarised, light settings) on 4 vCPUs, summing to 88 s.", "Our DFT code, r²SCAN single point, 2 runs (20 atoms, 432 k-points): 4 to 14 s each on 16 vCPUs.", "Our DFT code, r²SCAN relaxation (20 atoms, 180 k-points, 5 steps): 5 s on 16 vCPUs (AMD EPYC).", "Our DFT code, PBE0 relaxation (20 atoms, 54 k-points, 5 steps): 7.2 min on 16 vCPUs (Intel Xeon).", "Together these used 2.1 vCPU-hours."]}}